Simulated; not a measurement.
{"formula": "La2MgO2Se2", "space_group": "P-4m2", "property": "dielectric response", "method": {"name": "r²SCAN perturbation theory, at 0 K", "program": "dft", "known_error": "In our tests against measurements, in r²SCAN, electronic permittivities of main-group and closed-shell compounds were typically 4% too high (65 crystals), and static ones under 20 were 4% off (85, mostly measured at room temperature)."}, "notes": ["The indices and the reflectance, at normal incidence, hold well below the gap and above the vibrations, and the polarisability is by Clausius and Mossotti's relation. A single permittivity is a mean over directions, and the single index and the reflectance follow from the mean electronic permittivity. The principal indices are listed lowest first, and the birefringence is their spread.", "Tensors have x along a and y in the plane of a and b, and a Born tensor is that of the atom at its site's listed position, with a row for each direction of the field. An element's sites are numbered in the structure's order.", "The listed frequencies are harmonic, at Γ and transverse, with each degenerate set given once. Stability away from Γ wasn't calculated.", "The static permittivity is for a cell that keeps its shape, so it leaves out any part from a piezoelectric strain.", "The remaining notes are on the crystal's structure and ground state.", "The gap in r²SCAN is typically 20 to 30% too narrow, by our tests."], "caution": "Some of these results are doubtful; see the notes after them.", "values": {"static_permittivity": 16.0, "electronic_permittivity": 5.19, "ionic_permittivity": 10.8, "refractive_index": 2.28, "principal_refractive_indices": [2.227, 2.304, 2.304], "birefringence": 0.078, "reflectance_below_the_gap": 0.152, "electronic_polarisability_Å3_per_formula_unit": 21.3, "static_permittivity_tensor": [[18.1, 0, 0], [0, 18.1, 0], [0, 0, 11.8]], "electronic_permittivity_tensor": [[5.31, 0, 0], [0, 5.31, 0], [0, 0, 4.96]], "born_charges_e": [{"site": "La", "mean": 4.26, "tensor": [[4.54, 0, 0], [0, 4.42, 0], [0, 0, 3.82]]}, {"site": "Mg", "mean": 1.98, "tensor": [[1.9, 0, 0], [0, 1.9, 0], [0, 0, 2.14]]}, {"site": "O1", "mean": -2.97, "tensor": [[-3.07, 0, 0], [0, -3.07, 0], [0, 0, -2.77]]}, {"site": "O2", "mean": -2.97, "tensor": [[-3.06, 0, 0], [0, -3.06, 0], [0, 0, -2.78]]}, {"site": "Se", "mean": -2.28, "tensor": [[-1.81, 0, 0], [0, -2.91, 0], [0, 0, -2.11]]}], "infrared_active_frequencies_cm-1": [70, 88, 107, 121, 228, 304, 305, 309, 440, 482], "permittivity_that_each_adds": [3.83, 0.28, 1.28, 0.02, 1.25, 0.03, 3.13, 0.62, 0.0, 0.35], "other_optical_frequencies_cm-1": [149, 204], "highest_polar_longitudinal_frequency_cm-1": 544}, "structure": {"cell": {"a": 4.05, "c": 9.328}, "sites": [["La", "2g", 0, 0.5, 0.3675], ["Mg", "1a", 0, 0, 0], ["O", "1c", 0.5, 0.5, 0.5], ["O", "1d", 0, 0, 0.5], ["Se", "2g", 0, 0.5, 0.825]], "relaxed_in": "r²SCAN", "starting_structure": "a calculated one, made by putting other elements into a structure from the Materials Project or the Crystallography Open Database and relaxing it with the learned potential PET-OMat"}, "ground_state": {"method": "r²SCAN", "program": "dft", "energy_above_hull_meV_per_atom": 53, "magnetic_order": "none"}, "notes_on_the_results": {"notes": ["The k-mesh may be coarse for the vibrations. It wasn't refined further, since a small error in their forces would change the static permittivity by under 4%.", "Of the 10.8 that the ions add to the mean permittivity, 3.83 comes from the vibration at 70 cm⁻¹ (kinetic energy 52% Se, 34% La and 12% Mg), 3.13 from that at 305 cm⁻¹ (91% O) and 1.28 from that at 107 cm⁻¹ (61% Se and 36% La). The polar vibrations' mean frequency, weighted by what each adds and taken over inverse squares, is 104 cm⁻¹.", "The lowest optical vibration's kinetic energy is 52% Se, 34% La and 12% Mg, and the highest one's 84% O."]}, "run_times": {"this_property": ["r²SCAN DFPT Γ-point phonons, permittivity and Born charges with their ground state (7 atoms, 64 k-points, further k-points of its own for the field's response): 60 s on 4 vCPUs (AMD EPYC)."]}}